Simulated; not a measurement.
{"series": "The ions of FeL2 (L neutral), in the gas", "what_changes": "the ligand L", "about": "These values are gathered from the members' own records, and the series may have further members that aren't given here. A pair of members is compared in the methods that have both. The methods disagree on it if two put it in opposite orders, each by more than any stated margin, and it's otherwise too close to tell if one is within that margin. Signs are counted likewise. A percentage is null where the mean size is within the margin. Agreement between methods doesn't show that they're right.", "quantities": [{"quantity": "the vertical ionisation energy, in eV", "methods_and_checks": ["Single points in PySCF, in a triple-zeta basis with diffuse functions (quadruple zeta for CCSD(T)), on ωB97X-D3(BJ) structures, with a shared spin–orbit shift and, unless the value is vertical, zero-point energy. A member may never have been made. The check that follows covers only the members that are marked as within it. On 24 measured vertical ionisation energies of transition metals' compounds (d⁰ and d¹⁰ halides and oxides, metallocenes and two carbonyls), ωB97M-V is off by a mean of 0.22 eV (2.3%), which passes the limit of 5% that was set beforehand, as do its trends."], "members": [{"member": "Fe(CO)2 (L = CO, carbonyl)", "note": "CCSD(T) is unsure, since its triples move it by 0.60 eV for this value. In the reference determinant of CCSD(T), Fe(CO)2 is a mixture of spins (⟨S²⟩ is 2.26, against 2.00 for a pure triplet), which makes CCSD(T) and B2GP-PLYP-D3(BJ) less sure.", "ωB97M-V": 6.58, "PBE0-D3(BJ)": 6.55, "r²SCAN-D4": 6.66, "B2GP-PLYP-D3(BJ)": 6.94, "CCSD(T)": 6.75}, {"member": "Fe(NO)2 (L = NO, nitrosyl)", "note": "In ωB97M-V, Fe(NO)2⁺ at the neutral's structure is a mixture of spins (⟨S²⟩ is 2.47, against 0.75 for a pure doublet), and no energy is corrected for that. In r²SCAN-D4, Fe(NO)2⁺ at the neutral's structure slid away from the electronic state that it started in. Its own record has more doubts.", "ωB97M-V": 8.49, "PBE0-D3(BJ)": 8.49, "r²SCAN-D4": 8.28, "B2GP-PLYP-D3(BJ)": 8.07, "CCSD(T)": 8.14}, {"member": "Fe(PF3)2 (L = PF3, trifluorophosphine)", "note": "In the reference determinant of B2GP-PLYP-D3(BJ), Fe(PF3)2 is a mixture of spins (⟨S²⟩ is 2.62, against 2.00 for a pure triplet), which makes B2GP-PLYP-D3(BJ) less sure.", "ωB97M-V": 7.38, "PBE0-D3(BJ)": 7.44, "r²SCAN-D4": 7.77, "B2GP-PLYP-D3(BJ)": 7.42}], "agreement": {"margin": 0.05, "all methods": {"on_each_member's_sign": {"agree": 3, "disagree": 0}, "on_each_pair's_order": {"agree": 3, "disagree": 0}}, "PBE0-D3(BJ) against ωB97M-V": {"on_each_member's_sign": {"agree": 3, "disagree": 0}, "on_each_pair's_order": {"agree": 3, "disagree": 0}, "mean_difference": 0.01, "mean_absolute_difference_as_percent_of_the_mean_size": 0.4, "mean_absolute_difference_in_changes_between_members_as_percent_of_their_mean_size": 4.7}, "r²SCAN-D4 against ωB97M-V": {"on_each_member's_sign": {"agree": 3, "disagree": 0}, "on_each_pair's_order": {"agree": 3, "disagree": 0}, "mean_difference": 0.0867, "mean_absolute_difference_as_percent_of_the_mean_size": 3.0, "mean_absolute_difference_in_changes_between_members_as_percent_of_their_mean_size": 31.4}, "B2GP-PLYP-D3(BJ) against ωB97M-V": {"on_each_member's_sign": {"agree": 3, "disagree": 0}, "on_each_pair's_order": {"agree": 3, "disagree": 0}, "mean_difference": -0.00667, "mean_absolute_difference_as_percent_of_the_mean_size": 3.7, "mean_absolute_difference_in_changes_between_members_as_percent_of_their_mean_size": 40.8}, "CCSD(T) against ωB97M-V": {"on_each_member's_sign": {"agree": 2, "disagree": 0}, "on_each_pair's_order": {"agree": 1, "disagree": 0}, "mean_difference": -0.09, "mean_absolute_difference_as_percent_of_the_mean_size": 3.5, "mean_absolute_difference_in_changes_between_members_as_percent_of_their_mean_size": 27.2}}}, {"quantity": "the adiabatic ionisation energy, in eV", "methods_and_checks": ["Single points in PySCF, in a triple-zeta basis with diffuse functions (quadruple zeta for CCSD(T)), on ωB97X-D3(BJ) structures, with a shared spin–orbit shift and, unless the value is vertical, zero-point energy. A member may never have been made. Each ion has the lowest form that any start reached. Other isomers weren't searched for, and may lie lower. The check that follows covers only the members that are marked as within it. On 23 measured adiabatic ionisation energies of transition metals' compounds (small oxides, carbonyls, Cp compounds and three monofluorides), ωB97M-V is off by a mean of 0.22 eV (2.9%), which passes the limit of 5% that was set beforehand, as do its trends."], "members": [{"member": "Fe(CO)2 (L = CO, carbonyl)", "note": "It's within the check. ωB97M-V is 0.37 eV from CCSD(T) for this value, so the main value is unsure. CCSD(T) is unsure, since its triples move it by 0.73 eV for this value. Its own record has more doubts.", "ωB97M-V": 6.28, "PBE0-D3(BJ)": 6.41, "r²SCAN-D4": 6.64, "B2GP-PLYP-D3(BJ)": 6.83, "CCSD(T)": 6.65}, {"member": "Fe(NO)2 (L = NO, nitrosyl)", "note": "ωB97M-V is 0.53 eV from CCSD(T) for this value, so the main value is unsure. In ωB97M-V, Fe(NO)2 is a mixture of spins (⟨S²⟩ is 3.01, against 0.00 for a pure singlet), and no energy is corrected for that. Its own record has more doubts.", "ωB97M-V": 8.04, "PBE0-D3(BJ)": 7.9, "r²SCAN-D4": 7.47, "B2GP-PLYP-D3(BJ)": 7.97, "CCSD(T)": 7.5}, {"member": "Fe(PF3)2 (L = PF3, trifluorophosphine)", "note": "In the reference determinant of B2GP-PLYP-D3(BJ), Fe(PF3)2 is a mixture of spins (⟨S²⟩ is 2.62, against 2.00 for a pure triplet), which makes B2GP-PLYP-D3(BJ) less sure.", "ωB97M-V": 6.12, "PBE0-D3(BJ)": 6.17, "r²SCAN-D4": 6.71, "B2GP-PLYP-D3(BJ)": 6.11}], "agreement": {"margin": 0.05, "all methods": {"on_each_member's_sign": {"agree": 3, "disagree": 0}, "on_each_pair's_order": {"agree": 2, "disagree": 1}}, "PBE0-D3(BJ) against ωB97M-V": {"on_each_member's_sign": {"agree": 3, "disagree": 0}, "on_each_pair's_order": {"agree": 3, "disagree": 0}, "mean_difference": 0.0133, "mean_absolute_difference_as_percent_of_the_mean_size": 1.6, "mean_absolute_difference_in_changes_between_members_as_percent_of_their_mean_size": 14.1}, "r²SCAN-D4 against ωB97M-V": {"on_each_member's_sign": {"agree": 3, "disagree": 0}, "on_each_pair's_order": {"agree": 2, "disagree": 1}, "mean_difference": 0.127, "mean_absolute_difference_as_percent_of_the_mean_size": 7.4, "mean_absolute_difference_in_changes_between_members_as_percent_of_their_mean_size": 60.4}, "B2GP-PLYP-D3(BJ) against ωB97M-V": {"on_each_member's_sign": {"agree": 3, "disagree": 0}, "on_each_pair's_order": {"agree": 3, "disagree": 0}, "mean_difference": 0.157, "mean_absolute_difference_as_percent_of_the_mean_size": 3.1, "mean_absolute_difference_in_changes_between_members_as_percent_of_their_mean_size": 32.3}, "CCSD(T) against ωB97M-V": {"on_each_member's_sign": {"agree": 2, "disagree": 0}, "on_each_pair's_order": {"agree": 1, "disagree": 0}, "mean_difference": -0.085, "mean_absolute_difference_as_percent_of_the_mean_size": 6.4, "mean_absolute_difference_in_changes_between_members_as_percent_of_their_mean_size": 51.7}}}, {"quantity": "the adiabatic electron affinity, in eV", "methods_and_checks": ["Single points in PySCF, in a triple-zeta basis with diffuse functions (quadruple zeta for CCSD(T)), on ωB97X-D3(BJ) structures, with a shared spin–orbit shift and, unless the value is vertical, zero-point energy. A member may never have been made. Each ion has the lowest form that any start reached. Other isomers weren't searched for, and may lie lower. The check that follows covers only the members that are marked as within it. On 36 measured adiabatic electron affinities of transition metals' compounds (mostly oxides and carbonyls, with only two halides), ωB97M-V is off by a mean of 0.20 eV (9.8%), which passes the limit of 12% that was set beforehand, as do its trends."], "members": [{"member": "Fe(CO)2 (L = CO, carbonyl)", "note": "The methods disagree on the spin of Fe(CO)2⁻: the quartet is lower in r²SCAN-D4, by up to 0.31 eV. The relaxed Fe(CO)2⁻ is taken as the doublet in every method. The double hybrid lies 0.72 eV outside the other functionals' range for this value. Either side may be wrong, as where one determinant describes a species badly. Its own record has more doubts.", "ωB97M-V": 0.87, "PBE0-D3(BJ)": 1.03, "B2GP-PLYP-D3(BJ)": 0.15, "CCSD(T)": 0.84}, {"member": "Fe(NO)2 (L = NO, nitrosyl)", "note": "In ωB97M-V, Fe(NO)2 is a mixture of spins (⟨S²⟩ is 3.01, against 0.00 for a pure singlet), and no energy is corrected for that. In ωB97M-V, Fe(NO)2⁻ is a mixture of spins (⟨S²⟩ is 2.95, against 0.75 for a pure doublet), and no energy is corrected for that.", "ωB97M-V": 1.75, "PBE0-D3(BJ)": 1.59, "r²SCAN-D4": 1.72, "B2GP-PLYP-D3(BJ)": 1.84}, {"member": "Fe(PF3)2 (L = PF3, trifluorophosphine)", "note": "In the reference determinant of B2GP-PLYP-D3(BJ), Fe(PF3)2 is a mixture of spins (⟨S²⟩ is 2.62, against 2.00 for a pure triplet), which makes B2GP-PLYP-D3(BJ) less sure. In the reference determinant of B2GP-PLYP-D3(BJ), Fe(PF3)2⁻ is a mixture of spins (⟨S²⟩ is 4.76, against 3.75 for a pure quartet), which makes B2GP-PLYP-D3(BJ) less sure.", "ωB97M-V": 1.41, "PBE0-D3(BJ)": 1.64, "r²SCAN-D4": 1.76}]}, {"quantity": "the peak of the total cross section for ionisation by electrons, in Å²", "methods_and_checks": ["The binary-encounter-Bethe (BEB) model, on PySCF's Hartree–Fock orbitals with its threshold moved to DFT's ionisation energy, or on G₀W₀'s levels from ωB97X-D3(BJ). Both have core potentials beyond Ne. On 1 measured peak cross section of a transition metal's compound, BEB on Hartree–Fock's levels is off by 0.30 Å² (2.0%), but that is too few to judge."], "members": [{"member": "Fe(CO)2 (L = CO, carbonyl)", "note": "In the reference determinant of CCSD(T), Fe(CO)2 is a mixture of spins (⟨S²⟩ is 2.26, against 2.00 for a pure triplet), which makes CCSD(T) and B2GP-PLYP-D3(BJ) less sure.", "BEB on Hartree–Fock's levels": 8.49, "BEB on G₀W₀'s levels": 10.9}, {"member": "Fe(NO)2 (L = NO, nitrosyl)", "note": "In ωB97M-V, Fe(NO)2 is a mixture of spins (⟨S²⟩ is 3.01, against 0.00 for a pure singlet), and no energy is corrected for that.", "BEB on Hartree–Fock's levels": 8.59, "BEB on G₀W₀'s levels": 10.4}, {"member": "Fe(PF3)2 (L = PF3, trifluorophosphine)", "note": "Hartree–Fock's electronic state is only partly like DFT's, so the sum on its levels is rougher than usual. In the reference determinant of B2GP-PLYP-D3(BJ), Fe(PF3)2 is a mixture of spins (⟨S²⟩ is 2.62, against 2.00 for a pure triplet), which makes B2GP-PLYP-D3(BJ) less sure.", "BEB on Hartree–Fock's levels": 13.4, "BEB on G₀W₀'s levels": 17.2}], "agreement": {"BEB on G₀W₀'s levels against BEB on Hartree–Fock's levels": {"on_each_member's_sign": {"agree": 3, "disagree": 0}, "on_each_pair's_order": {"agree": 2, "disagree": 1}, "mean_difference": 2.67, "mean_absolute_difference_as_percent_of_the_mean_size": 26.3, "mean_absolute_difference_in_changes_between_members_as_percent_of_their_mean_size": 40.5}}}, {"quantity": "the mean static electronic polarisability, in Å³", "methods_and_checks": ["ωB97M-V without its VV10 term, in PySCF, with all electrons in x2c-TZVPPall and diffuse functions. The polarisability is the electronic part alone, from the dipole in small static fields. The check that follows covers only the members that are marked as within it. On 16 measured polarisabilities (of hydrides, halides, three metallocenes and OsO4), ωB97M-V is off by a mean of 0.31 Å³ (3.6%), which passes the limit of 6% that was set beforehand, as do its trends."], "members": [{"member": "Fe(CO)2 (L = CO, carbonyl)", "note": "In the reference determinant of CCSD(T), Fe(CO)2 is a mixture of spins (⟨S²⟩ is 2.26, against 2.00 for a pure triplet), which makes CCSD(T) and B2GP-PLYP-D3(BJ) less sure.", "ωB97M-V": 13.8}, {"member": "Fe(NO)2 (L = NO, nitrosyl)", "note": "In ωB97M-V, Fe(NO)2 is a mixture of spins (⟨S²⟩ is 3.01, against 0.00 for a pure singlet), and no energy is corrected for that.", "ωB97M-V": 9.23}, {"member": "Fe(PF3)2 (L = PF3, trifluorophosphine)", "note": "In the reference determinant of B2GP-PLYP-D3(BJ), Fe(PF3)2 is a mixture of spins (⟨S²⟩ is 2.62, against 2.00 for a pure triplet), which makes B2GP-PLYP-D3(BJ) less sure.", "ωB97M-V": 12.0}]}]}